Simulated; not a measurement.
{"fragment": "CH3N(C)CHCN(CH2)CH3", "formula": "C6H9N2", "face": "Co(0001)", "about": "Part of a network of reactions for the thermal atomic layer deposition of Co on itself. The slab was cut from the crystal at rev-vdW-DF2's lattice (a = 2.478, c = 4.003 Å), and is 6.0 Å thick, with its lowest 50% of atoms held. It's a magnet in rev-vdW-DF2, with up to 1.7 μB on an atom, and the learned potentials that proposed its structures take no spin. In rev-vdW-DF2's tests of this slab with Cl, CO and an adatom, a finer k-mesh than the energies' moved an energy of adsorption by up to 0.02 eV (1.2%), a wider cell (where the site was the same) by 0.01 eV (0.7%), and more held layers by 0.02 eV (0.9%), where the percentages are of those energies' mean size. r²SCAN+rVV10 makes the clean slab a stronger magnet than rev-vdW-DF2 does (1.80 μB an atom against 1.67), and can stand apart on it: counted from CH₄ and H₂, it puts a C atom 0.67 eV higher, against at most 0.13 on the pure metals without spin.", "method": "Plane-wave PAW DFT. rev-vdW-DF2 made the structures and vibrations, from starts that learned potentials proposed, and r²SCAN+rVV10, optB88-vdW and RPBE are single points on those structures. optB88-vdW is close kin to rev-vdW-DF2, so their agreement shows little, and RPBE has no dispersion, so it binds large fragments too weakly. A star marks what is adsorbed. Each fragment is alone in its cell on a clean face, where a film that grows is crowded and rough. Energies are electronic, with no zero-point energy unless they say so. The slab is Co64, with its lowest 32 atoms held, in a cell of 0.85 nm² by 25 Å, with a dipole correction. Its k-mesh is 2×2 shifted for structures and 3×3 shifted for energies, which are extrapolated from a Gaussian smearing of 0.2 eV. Each energy had a search for lower electronic states. rev-vdW-DF2's also tested for a magnet, and the other methods have spin only where it found one. Free molecules and solids were relaxed in rev-vdW-DF2 too, in cells and meshes of their own, and each method has one cutoff for them and the slab. Atoms count as bonded within 1.22 times the sum of their covalent radii plus 0.1 Å, and hollows of different stacking aren't told apart. Wavenumbers are with the slab held still, so by the reduced mass the stretch of a bond to one of its atoms is too low, by up to about half where that atom is much the lighter.", "search": "The learned potential PET-MAD relaxed 112 starts, which were made by docking it at random sites. It then tried 96 changes to the lowest. Another learned potential relaxed 144 more starts. DFT relaxed 5 of the proposed structures.", "known_errors": ["Against 9 binding energies of H, O and small molecules on Ru, Rh and Ir, derived from measurements, the mean absolute error was 0.33 eV (29% of the mean size) in rev-vdW-DF2, 0.49 (43%) in r²SCAN+rVV10, 0.33 (29%) in optB88-vdW and 0.29 (25%) in RPBE. In rev-vdW-DF2, all of them were too strong. RPBE's error is mostly that of NH₃ and two alkanes, which it binds too weakly or not at all. In rev-vdW-DF2, 7 differences between them of over 0.2 eV (0.61 on average) were 25% off, and 100% had the right sign. So rev-vdW-DF2 missed our pass mark (0.2 eV and 25%, with differences under 50% off and 85% right in sign). Trends between faces are barely tested. No measured case had a halogen, a precursor or a large ligand, or was on Mo or a compound.", "A random 75 early fragments were searched again, about three times as hard and from another seed. In rev-vdW-DF2 that found a state over 0.1 eV lower (3% of a mean formation energy) in 6 of them, by at most 0.8 eV. The larger ones among them had had about 50 to 65 starts on PET-MAD, where later ones have 112."], "first_starts_that_became_something_else_on_PET-MAD": {"cyclo[CCH2N(CH3)CCHN(CH3)]*": 3, "cyclo[C(N(CH2)(CH3))CHN(CH3)C]*": 2, "CH3N(CH2)CCH* + CH3NC*": 2, "CH3N(C)CHCN(CH)CH3* + H*": 1, "others": 1}, "formation_energy_eV": {"reaction": "6 CH4(g) + 2 NH3(g) → CH3N(C)CHCN(CH2)CH3* + 10.5 H2(g)", "rev-vdW-DF2": 6.63, "r²SCAN+rVV10": 7.86, "optB88-vdW": 6.69, "RPBE": 9.84, "range": "3.21 eV, 41% of their mean size (1.23 eV without RPBE)", "signs": "agree"}, "in_rev-vdW-DF2": {"bonded": "C to 3 Co; C to 1 Co; N to 1 Co; C to 2 Co", "bonds_to_the_slab_Å": {"C1–Co(s)": [1.85, 1.88, 1.9], "C9–Co(s)": [1.91], "N10–Co(s)": [2.02], "C11–Co(s)": [2.08, 2.15]}, "own_bonds_Å": {"C1–N2": 1.37, "N2–C3": 1.46, "N2–C7": 1.38, "C7–C9": 1.38, "C9–N10": 1.43, "N10–C11": 1.47, "N10–C14": 1.47}, "bader_charge_e": -0.89, "bader_charges_e": {"C1": -0.04, "N2": -1.15, "C3": 0.34, "C7": 0.35, "C9": 0.11, "N10": -1.03, "C11": -0.01, "C14": 0.31}, "work_function_eV": {"clean": 5.21, "with_it": 3.5}, "d_band_centre_of_the_bonded_atoms_when_clean_eV": -1.39, "moment_of_the_cell_μB": {"clean": 106.89, "with_it": 103.7}, "largest_move_of_a_slab_atom_Å": 0.18, "wavenumbers_cm-1": "57 91 107 126 145 188 229 237 267 310 320 361 379 398 452 479 487 542 592 662 711 829 956 1000 1047 1061 1073 1092 1114 1149 1181 1216 1302 1312 1330 1386 1399 1425 1426 1437 1443 1483 2732 2870 2900 2925 2984 2988 3025 3030 3085", "poses_and_their_eV_above_it_on_the_structures_mesh": [["C to 3 Co; C to 1 Co; N to 1 Co; C to 2 Co", 0.0], ["C to 3 Co (×2); N to 1 Co (×2); C to 1 Co; C to 2 Co", 0.06], ["C to 3 Co; C to 1 Co; N to 1 Co; C to 2 Co", 0.08], ["C to 3 Co (×3); N to 1 Co (×2); C to 1 Co", 0.23]], "structure_Å": "C1 0.00 0.00 1.22; N2 -0.25 0.19 2.55; C3 0.69 0.82 3.47; H4 0.80 0.20 4.37; H5 0.34 1.82 3.75; H6 1.66 0.90 2.96; C7 -1.53 -0.17 2.90; H8 -1.84 -0.04 3.94; C9 -2.26 -0.70 1.86; N10 -3.61 -1.13 2.01; C11 -3.77 -2.56 1.73; H12 -4.81 -2.87 2.02; H13 -3.08 -3.18 2.33; C14 -4.41 -0.58 3.11; H15 -5.47 -0.85 2.94; H16 -4.32 0.51 3.12; H17 -4.08 -1.00 4.08; Co(s) -1.36 -0.77 0.18; Co(s) -0.07 1.44 -0.01; Co(s) 1.20 -0.77 0.04; Co(s) -3.85 -0.68 0.05; Co(s) -5.04 -2.91 0.03; Co(s) -2.59 -2.94 0.06"}, "doubts": ["Some of these results are doubtful; see the notes after them."], "notes_on_the_results": {"doubts": ["It changes the cell's moment by -3.2 μB in rev-vdW-DF2, but by -1.2 in r²SCAN+rVV10, so their magnetic states may differ."]}, "run_times": ["a search for a fragment's poses with the learned potential PET-MAD (81 atoms): 744 s on 16 vCPUs (Intel Xeon).", "relaxations with a learned potential, and not DFT (81 atoms): 38 s on one shared H100.", "rev-vdW-DF2 relaxation of a slab, 6 runs (64 to 81 atoms): 82 to 1,280 s each on 16 vCPUs (AMD EPYC, Intel Xeon).", "rev-vdW-DF2 single point on a slab, with a search for lower electronic states, 4 runs (64 to 81 atoms): 125 to 431 s each on 16 vCPUs (AMD EPYC, Intel Xeon).", "r²SCAN+rVV10 single point on a slab, with a search for lower electronic states, 2 runs (64 to 81 atoms): 298 to 301 s each on 16 vCPUs (AMD EPYC).", "optB88-vdW single point on a slab, with a search for lower electronic states, 2 runs (64 to 81 atoms): 136 to 367 s each on 16 vCPUs (AMD EPYC).", "RPBE single point on a slab, with a search for lower electronic states, 2 runs (64 to 81 atoms): 103 to 251 s each on 16 vCPUs (AMD EPYC).", "rev-vdW-DF2 force constants of an adsorbate by finite differences in the DFT code, 3 runs (81 atoms): 786 to 3,291 s each on 16 vCPUs (AMD EPYC, Intel Xeon)."]}